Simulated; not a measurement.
{"formula": "Mn3SiO4F2", "space_group": "Pnma", "property": "altermagnetism and spin splitting", "method": {"name": "r²SCAN+U (U = 1.7 eV on Mn)", "program": "dft", "known_error": "Its classing of a given order agreed with a second analysis for all 137 antiferromagnets in our tests, and r²SCAN overstated the largest splitting by 40% in the one metal that we set against photoemission (Yang et al., arXiv:2405.12575)."}, "notes": ["A mean splitting is over a k-mesh with points where symmetry allows no splitting, which in our tests made it typically 5% too low, and can hide most of a small one.", "The search can miss an order that alternates from cell to cell, which would be no altermagnet. In our tests on 166 altermagnets that such a search had put below all other sorts of order, a missed one cut that lead by over 25% in a quarter of them, and lay below the altermagnet in two.", "The remaining notes are on the crystal's structure and ground state.", "In our tests on oxides of divalent Mn or Ni, the gap in r²SCAN with a U was mostly too narrow, by up to 1.8 eV.", "r²SCAN+U can choose the wrong magnetic order, or give one to a crystal that really has none."], "values": {"is_altermagnet": true, "largest_spin_moment_within_a_sphere_μB": 4.22, "wave_type": "d", "mean_splitting_in_the_top_1_eV_of_filled_states_eV": 0.014, "mean_splitting_in_the_bottom_1_eV_of_empty_states_eV": 0.007, "largest_splitting_in_those_filled_states_eV": 0.118, "is_clearly_below_other_sorts_of_order": true, "best_other_order_less_best_altermagnet_meV_per_magnetic_atom": 4.7}, "structure": {"cell": {"a": 10.789, "b": 9.195, "c": 4.87}, "sites": [["Mn", "4c", 0.088, 0.25, 0.0062], ["Mn", "8d", 0.1375, 0.5695, 0.486], ["Si", "4c", 0.2787, 0.25, 0.4218], ["O", "4c", 0.2767, 0.25, 0.754], ["O", "4c", 0.4178, 0.25, 0.2849], ["O", "8d", 0.2091, 0.1096, 0.2794], ["F", "8d", 0.0323, 0.0831, 0.7326]], "relaxed_in": "r²SCAN+U (U = 1.7 eV on Mn)", "starting_structure": "a calculated one from the Materials Project"}, "ground_state": {"method": "r²SCAN+U", "program": "dft", "energy_above_hull_meV_per_atom": 0, "magnetic_order": "antiferromagnetic"}, "notes_on_the_results": {"notes": ["In the calculated order, spins are parallel out to 3.40 Å, and opposed in all of the Mn2–Mn2 pairs at 3.67 Å and in all of the Mn1–Mn2 pairs at 3.79 Å. An element's sites are numbered as they come in the structure. The real crystal's pattern can be another.", "It is an altermagnet, of d-wave type. No translation or inversion takes one spin's atoms to the other's, but a twofold screw rotation does. So the two spins' bands are split, with a sign that changes across two surfaces through Γ. Of the orders that were searched, the best that isn't an altermagnet lies 4.7 meV per Mn higher. That compares the best order of each sort on the structure and k-points of the search's rougher runs, and so leaves out what each gains by relaxing.", "The splittings leave out spin–orbit coupling, and are between each band and the same band of the other spin at its k-point. The largest splitting found in the top 1 eV of the filled states is 0.12 eV, between −0.78 and −0.67 eV from the valence top, at a point near k = (0.17, 0.17, 0.25). Bands are paired in order of energy, which understates a splitting where they cross. Here k is in the reciprocal axes of the conventional cell."]}}